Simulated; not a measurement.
{"formula": "Mn3Co", "space_group": "Cmcm", "property": "Bader charges", "method": {"name": "r²SCAN, with Bader's analysis of the density", "program": "our DFT code", "known_error": "In our tests on over 100 crystals, our DFT code's and VASP's mean charges of an element differed by 0.01 e in the median, and by about 0.3 e at most, in perchlorates, where our DFT code's match a calculation with all the electrons."}, "notes": ["Sites are numbered by element in the order of the structure's list, and are given only where an element's atoms differ by 0.05 e or more.", "A Bader charge is not an oxidation state: in a salt it's usually smaller, and in an alloy it also counts how the atoms share the space.", "Our own script averages the atoms' charges, and gives any maximum of the density on a bond between two like atoms of a non-metal or metalloid to those atoms.", "Electrons between the atoms, as in an electride, count as an atom's unless the density has a maximum there.", "The remaining notes are on the crystal's structure and ground state.", "r²SCAN puts the magnetic metals Cr, Fe and Co too low in energy beside many of their compounds, so one that has been made can seem unstable, most of all where that element is among its competing phases.", "A non-collinear magnetic order, of which none was calculated, may be lower.", "r²SCAN can give a metal moments that are too large, or that the real one lacks, and can choose the wrong order.", "r²SCAN's large moments on Mn made several metals' volumes over 5% too large in our tests."], "values": {"mean_charges_e": {"Mn": 0.19, "Co": -0.57}, "charges_of_unlike_sites_e": {"Mn1": 0.11, "Mn2": 0.23}, "mean_basin_volumes_Å3": {"Mn": 12.5, "Co": 13.9}}, "structure": {"cell": {"a": 5.593, "b": 8.612, "c": 4.277}, "sites": [["Mn", "4c", 0, 0.147, 0.25], ["Mn", "8g", 0.2479, 0.3882, 0.25], ["Co", "4c", 0, 0.6324, 0.25]], "relaxed_in": "r²SCAN", "starting_structure": "a calculated one from the Materials Project"}, "ground_state": {"method": "r²SCAN", "program": "our DFT code", "energy_above_hull_meV_per_atom": 64, "magnetic_order": "ferrimagnetic"}, "notes_on_the_results": {"notes": ["The remaining notes are on the crystal's structure and ground state.", "The crystal's relaxation began in space group P6_3/mmc with 8 atoms in the primitive cell, and didn't keep that symmetry."]}, "run_times": {"this_property": ["Our DFT code, r²SCAN single point with Bader charges (8 atoms, 864 k-points, spin-polarised): 37 s on 16 vCPUs (AMD EPYC)."]}}